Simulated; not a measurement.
{"formula": "Mg2Rh2B", "space_group": "Cmmm", "property": "Bader charges", "method": {"name": "r²SCAN, with Bader's analysis of the density", "program": "our DFT code", "known_error": "In our tests on over 100 crystals, our DFT code's and VASP's mean charges of an element differed by 0.01 e in the median, and by about 0.3 e at most, in perchlorates, where our DFT code's match a calculation with all the electrons."}, "notes": ["A Bader charge is not an oxidation state: in a salt it's usually smaller, and in an alloy it also counts how the atoms share the space.", "Our own script averages the atoms' charges, and gives any maximum of the density on a bond between two like atoms of a non-metal or metalloid to those atoms.", "Electrons between the atoms, as in an electride, count as an atom's unless the density has a maximum there."], "values": {"mean_charges_e": {"Mg": 1.58, "Rh": -1.45, "B": -0.25}, "mean_basin_volumes_Å3": {"Mg": 5.9, "Rh": 25.0, "B": 9.5}}, "structure": {"cell": {"a": 5.803, "b": 8.219, "c": 2.986}, "sites": [["Mg", "4i", 0, 0.2905, 0], ["Rh", "4h", 0.2385, 0, 0.5], ["B", "2a", 0, 0, 0]], "relaxed_in": "r²SCAN", "starting_structure": "a calculated one from the Open Quantum Materials Database"}, "ground_state": {"method": "r²SCAN", "program": "our DFT code", "energy_above_hull_meV_per_atom": 0, "magnetic_order": "none"}, "notes_on_the_results": {"notes": ["The remaining notes are on the crystal's structure and ground state.", "The crystal's relaxation began in space group Pbam with 10 atoms in the primitive cell, and ended within 0.03 Å of the higher symmetry of space group Cmmm."]}, "run_times": {"this_property": ["Our DFT code, r²SCAN single point with Bader charges (5 atoms, 1,300 k-points): 20 s on 4 vCPUs (AMD EPYC)."]}}